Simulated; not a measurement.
{"formula": "AgIn2AsS2", "space_group": "I-4m2", "property": "point defect", "of": {"defect": "Ag on In's site"}, "method": {"name": "r²SCAN+rVV10 supercell at one k-point, searched from several starting structures in PBEsol, corrected for its size, and set against HSE06's band edges", "program": "VASP 6.6.1, with our DFT code for the band edges and the permittivity, and pydefect 0.10.1 for the correction"}, "notes": ["Where Ag has a partly filled d or f shell, its levels are less sure, since r²SCAN misplaces such a shell.", "Only the nearest neighbours are listed, so longer bonds may be left out.", "The remaining notes are on the crystal's structure and ground state.", "r²SCAN+rVV10 puts Cu's and Ag's filled d levels too high, so such a compound's gap is typically 0.6 to 1.1 eV too narrow, and can close."], "caution": "Some of these results are doubtful; see the notes after them.", "structure": {"cell": {"a": 4.153, "c": 17.762}, "sites": [["Ag", "2a", 0, 0, 0], ["In", "4e", 0, 0, 0.3378], ["As", "2c", 0, 0.5, 0.25], ["S", "4f", 0, 0.5, 0.5826]], "relaxed_in": "r²SCAN+rVV10", "starting_structure": "a calculated one, made by putting other elements into a structure from the Materials Project or the Crystallography Open Database and relaxing it with the learned potential PET-OMat"}, "values": {"host_band_gap_eV": 0.8, "stable_charges": [0, -1], "further_charges_may_be_stable": true, "transition_levels": [{"charges": "0/-1", "above_valence_band_eV": null, "below_conduction_band_eV": null}], "formation_energy_with_fermi_level_at_valence_band_top_eV": {"0": null, "-1": 2.02, "-2": 2.9}, "formation_energy_with_fermi_level_in_mid_gap_eV": 1.62, "growth_for_these_energies": {"favours_the_defect": "most", "chemical_potentials_from_elements_at_0_K_eV": {"Ag": 0.0, "In": -0.72}, "in_equilibrium_with": ["the phases into which the crystal would decompose, in its place", "elemental Ag", "elemental As", "solid InAs from the Materials Project"]}, "unpaired_electrons": {"-1": 1}}, "ground_state": {"method": "r²SCAN+rVV10", "program": "our DFT code", "energy_above_hull_meV_per_atom": 54, "magnetic_order": "none"}, "notes_on_the_results": {"notes": ["Charges from +2 to −4 were calculated, in a supercell of 54 atoms whose images lie 12.5 Å apart. There, at one mean-value k-point, away from Γ, VASP relaxed 24 defect structures with PBEsol, and then, with r²SCAN+rVV10, the best at each charge that the defect held. A relaxation stops, often at its first step in the second functional, once it is predicted to gain under 4 meV more in the first or 8 meV in the second, and that gain is counted. One that runs out of steps may have up to 50 meV left. The size correction (after Kumagai and Oba) uses a static permittivity of 9.9 to 12.2 by axis, from our DFT code's perturbation theory with r²SCAN. That functional gives this crystal a direct gap of only 0.28 eV, so the permittivity is a rough one, from a coarse k-mesh that avoids the points of high symmetry.", "Aligned by the mean electrostatic potential, HSE06's valence-band top lies 0.35 eV below r²SCAN+rVV10's, and its conduction-band bottom 0.22 eV above r²SCAN+rVV10's, whose gap is 0.23 eV with the supercell's settings. Unless it is said below, a deep level stays put while those edges move, so its depth changes by that edge's shift.", "The level (0/−1) isn't given: a further hole may well be held like the one before it, but this method can't show how deeply. It isn't known whether the defect can turn positive.", "At a charge of −1, with one unpaired electron and 42% of the atoms' spin on one As, one Ag and one S, it has 2 S at 2.48 Å and 2 As at 2.59 Å, where In had 2 S at 2.51 Å and 2 As at 2.60 Å, and lies 0.3 Å off the site.", "These energies put the crystal 54 meV per atom above its competing phases of other formulas, so it is taken as level with them, which narrows the chemical potentials' range or fixes them.", "These further numbers aren't settled. By r²SCAN+rVV10's own states, at +2, +1, 0, −1 and −2, (0/−1) lies 0.23 eV inside the valence band. A carrier in a wide orbital is counted from its band edge there, and moves with it from r²SCAN to HSE06. The energy of a hole in a wide orbital depends on the cell. At its one k-point, the perfect crystal's highest filled level lies 0.20 eV below the valence-band top. At a charge of −1 the search for a trapped hole found one that is bound by 0.83 eV, but only 20% of it lies on its leading atom.", "The closed shell at a charge of −2 didn't come out stable, but may be, since in r²SCAN the size correction and the valence-band top's move to HSE06's come to over two thirds of its level's height.", "These numbers aren't settled, and are only for information. With the Fermi level at the valence-band top, the formation energy came out at 1.96 eV or less at a charge of 0. A bound isn't a run's energy, but that of the next charge with a weakly bound carrier added.", "With the Fermi level at the valence-band top, the formation energy is 3.68 eV at a charge of +2 and 3.58 eV at +1. By these runs those charges are never stable, and in a larger cell the defect may not keep them.", "No growth is in equilibrium with so unstable a crystal. Its own atoms' chemical potentials are on average 0.05 eV higher than those that are used, and one element's may be many times that, which would shift the formation energies, but not the levels."], "on_the_method": {"known_error": "This sort of defect wasn't checked systematically, but donors' levels deeper than 0.1 eV were 0.4 eV from measured ones on average, and anion vacancies' 0.6 eV; formation energies were 0.5 eV off for Schottky and Frenkel pairs, nearly all in halides, and a like calculation of neutral oxygen vacancies was 0.8 eV off."}}, "run_times": {"this_property": ["Our DFT code, r²SCAN single point, 2 runs (6 atoms): 6 s (64 k-points) and 10 s (243 k-points) on 4 vCPUs (Intel Xeon).", "Our DFT code, r²SCAN single point with band energies, 3 runs (6 atoms, 144 k-points): from 9 s (bands at 3 k-points) to 32 s (bands at 87 k-points) on 4 vCPUs, summing to 57 s.", "Our DFT code, HSE06 single point, 2 runs (6 atoms, 147 k-points): 35 to 60 s each on 16 vCPUs (AMD EPYC).", "Our DFT code, HSE06 single point with band energies (6 atoms, 147 k-points, bands at 3 k-points): 84 s on 16 vCPUs (AMD EPYC).", "Our DFT code, r²SCAN single point with band energies (6 atoms, 147 k-points, bands at 4 k-points): 7 s on 4 vCPUs (AMD EPYC).", "Our DFT code, r²SCAN DFPT permittivity and Born charges with their ground state (6 atoms, 64 k-points): 3.4 min on 4 vCPUs (AMD EPYC).", "Our DFT code, r²SCAN DFPT Γ-point phonons with their ground state (6 atoms, 64 k-points): 12 min on 4 vCPUs (AMD EPYC).", "pydefect, finite-size charge corrections, 29 runs: 2 to 3 s each on 4 vCPUs (AMD EPYC), summing to 62 s.", "Its runs, timed or not, include those on the perfect crystal, and any on an element, but not those behind its hull of competing phases."]}}